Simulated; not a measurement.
{"formula": "Sc3AuAl3Sn2", "space_group": "P-62m", "property": "relaxed structure and formation energy", "method": {"name": "r²SCAN", "program": "our DFT code", "known_error": "On alloys and other crystals with few anions or none in our tests, it missed measured formation enthalpies by 0.05 eV per atom and volumes by 1.5% on average. Its competing phases and elements may have used any of our builds. Put on one zero, their energies agreed within 0.13 meV per atom in nine of ten, but about one magnetic run in fifty ended in another state."}, "notes": ["A learned potential took the relaxation's first steps, and DFT finished it. No distortion of lower symmetry was looked for, except any that an order of spins or orbitals brings, so the crystal may be unstable against one.", "The values with spin–orbit coupling rest on a further run, with no atom moved. All the others leave it out. In our tests on six compounds, our DFT code and VASP differed by 0.01 eV per atom on average in the coupling's effect on the formation energy.", "The hull is built from a list of measured and predicted phases of these elements, in the same method. Most of those were relaxed by a learned potential and then loosely by DFT, which in a few left the potential's cell as it was.", "In our tests the cohesive energies of 22 transition metals missed by 0.4 eV per atom on average, and a compound carries its elements' errors in proportion.", "The states at the Fermi level are averaged over about 0.1 eV.", "The formation energy is relative to hcp Sc (ferromagnetic in r²SCAN, unlike the real metal; the moments lower that metal by about 40 meV per Sc atom), fcc Au, fcc Al and grey Sn.", "Our list of phases has no other structure of this formula, so none was compared.", "r²SCAN puts grey tin, the reference for Sn, about 0.1 eV per atom too far below white tin, the metal (against the real difference in Mehl et al., arXiv:2010.07168). So a metal's formation energy can be about 0.1 eV too high for each Sn atom, as our fit to measured intermetallics also finds, with a wide scatter. That changes its energy above the hull only where elemental Sn is a competing phase."], "structure": {"cell": {"a": 7.08, "c": 4.15}, "sites": [["Sc", "3f", 0.3986, 0, 0], ["Au", "1a", 0, 0, 0], ["Al", "3g", 0.7675, 0, 0.5], ["Sn", "2d", "1/3", "2/3", 0.5]], "relaxed_in": "r²SCAN", "before_relaxation": {"source": "a calculated one from the Alexandria database", "space_group": "P-62m", "cell": {"a": 7.128, "c": 4.155}, "sites": [["Sc", "3f", 0.3983, 0, 0], ["Au", "1a", 0, 0, 0], ["Al", "3g", 0.7661, 0, 0.5], ["Sn", "2d", "1/3", "2/3", 0.5]]}}, "values": {"formation_energy_eV_per_atom": -0.593, "energy_above_hull_meV_per_atom": 59, "cohesive_energy_eV_per_atom": 4.24, "band_gap_eV": 0.0, "states_at_fermi_level_per_eV_per_atom": 0.67, "unenhanced_sommerfeld_coefficient_mJ_per_K2_per_mol_of_atoms": 1.58, "density_g_per_cm3": 5.99, "volume_Å3_per_atom": 20.02, "magnetic_order": "none", "formation_energy_with_spin_orbit_eV_per_atom": -0.605, "band_gap_with_spin_orbit_eV": 0.0, "states_at_fermi_level_with_spin_orbit_per_eV_per_atom": 0.68, "dimensions_of_bonding": 3, "is_polar": false, "nearest_neighbours_Å": {"Au–Al": 2.65, "Al–Sn": 2.79, "Sc–Au": 2.82}, "neighbours": {"Sc": "1 Au at 2.82 Å, 4 Sn at 3.00 Å and 6 Al (4 at 3.21 and 2 at 3.34 Å)", "Au": "6 Al at 2.65 Å and 3 Sc at 2.82 Å", "Al": "2 Au at 2.65 Å, 2 Sn at 2.79 Å, 2 Al at 2.85 Å and 6 Sc (4 at 3.21 and 2 at 3.34 Å)", "Sn": "3 Al at 2.79 Å and 6 Sc at 3.00 Å"}, "shortest_distances_of_other_pairs_Å": {"Sc–Sc": 3.75}, "lowest_mixture_of_other_formulas": [{"formula": "ScAl3", "space_group": "Pm-3m", "share_of_atoms": 0.444, "formation_energy_eV_per_atom": -0.481, "structure_is_from": "the Materials Project"}, {"formula": "ScAuSn", "space_group": "F-43m", "share_of_atoms": 0.333, "formation_energy_eV_per_atom": -0.852, "structure_is_from": "the Materials Project"}, {"formula": "ScSn", "space_group": "I4_1/amd", "share_of_atoms": 0.222, "formation_energy_eV_per_atom": -0.695, "structure_is_by_analogy": true}], "energy_above_that_mixture_meV_per_atom": 59}, "notes_on_the_results": {"notes": ["No lower state came from starting with parallel or opposed spins."]}, "run_times": {"relaxation_and_ground_state": ["The learned potential PET-MAD, first guess at the structure, which DFT may not use (9 atoms): 13 s on 4 vCPUs (AMD EPYC).", "Our DFT code, r²SCAN single point, 11 runs: from 9 s (9 atoms, 225 k-points, light settings) to 38 s (9 atoms, 225 k-points, spin-polarised, light settings) on 4 vCPUs (AMD EPYC), summing to 3.7 min.", "Our DFT code, r²SCAN single point, 3 runs (18 atoms, spin-polarised, light settings): from 22 s (162 k-points) to 26 s (180 k-points) on 16 vCPUs (AMD EPYC), summing to 70 s.", "Our DFT code, r²SCAN relaxation (9 atoms, 243 k-points, 5 steps): 22 s on 4 vCPUs (AMD EPYC).", "Our DFT code, r²SCAN single point with band energies (9 atoms, 360 k-points, bands at 134 k-points): 9 s on 16 vCPUs (AMD EPYC).", "Our DFT code, r²SCAN single point with density of states (9 atoms, 112 k-points, 896-point k-mesh for the density of states): 19 s on 4 vCPUs (AMD EPYC).", "Our DFT code, r²SCAN+SOC single point with density of states (9 atoms, 112 k-points, 896-point k-mesh for the density of states): 16 s on 16 vCPUs (AMD EPYC).", "Together these used 44 vCPU-minutes."]}}